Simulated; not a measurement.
{"formula": "LaY3Au2", "space_group": "Pmc2_1", "property": "relaxed structure and formation energy", "method": {"name": "r²SCAN", "program": "our DFT code", "known_error": "On alloys and other crystals with few anions or none in our tests, it missed measured formation enthalpies by 0.05 eV per atom and volumes by 1.5% on average. Its competing phases and elements may have used any of our builds. Put on one zero, their energies agreed within 0.13 meV per atom in nine of ten, but about one magnetic run in fifty ended in another state."}, "notes": ["A learned potential took the relaxation's first steps, and DFT finished it. No distortion of lower symmetry was looked for, except any that an order of spins or orbitals brings, so the crystal may be unstable against one.", "The values with spin–orbit coupling rest on a further run, with no atom moved. All the others leave it out. In our tests on six compounds, our DFT code and VASP differed by 0.01 eV per atom on average in the coupling's effect on the formation energy.", "The hull is built from a list of measured and predicted phases of these elements, in the same method. Most of those were relaxed by a learned potential and then loosely by DFT, which in a few left the potential's cell as it was.", "In our tests the cohesive energies of 22 transition metals missed by 0.4 eV per atom on average, and a compound carries its elements' errors in proportion.", "The states at the Fermi level are averaged over about 0.1 eV.", "A label such as Y1 counts that element's sites, in the structure's order.", "The formation energy is relative to double hcp La, hcp Y (ferromagnetic in r²SCAN, unlike the real metal; the moments lower that metal by about 40 meV per Y atom) and fcc Au.", "Our list of phases has no other structure of this formula, so none was compared."], "structure": {"cell": {"a": 5.022, "b": 9.059, "c": 7.233}, "sites": [["La", "2a", 0, 0.0787, 0], ["Y", "2a", 0, 0.3374, 0.3617], ["Y", "2b", 0.5, 0.1692, 0.656], ["Y", "2b", 0.5, 0.4288, 0.0196], ["Au", "2a", 0, 0.3523, 0.7583], ["Au", "2b", 0.5, 0.1623, 0.2565]], "relaxed_in": "r²SCAN", "before_relaxation": {"source": "a calculated one from the Alexandria database", "space_group": "Pmc2_1", "cell": {"a": 5.027, "b": 9.104, "c": 7.248}, "sites": [["La", "2a", 0, 0.0769, 0], ["Y", "2a", 0, 0.335, 0.3623], ["Y", "2b", 0.5, 0.1716, 0.659], ["Y", "2b", 0.5, 0.4299, 0.0231], ["Au", "2a", 0, 0.354, 0.7622], ["Au", "2b", 0.5, 0.1593, 0.2569]]}}, "values": {"formation_energy_eV_per_atom": -0.67, "energy_above_hull_meV_per_atom": 19, "cohesive_energy_eV_per_atom": 4.53, "band_gap_eV": 0.0, "states_at_fermi_level_per_eV_per_atom": 0.92, "unenhanced_sommerfeld_coefficient_mJ_per_K2_per_mol_of_atoms": 2.17, "density_g_per_cm3": 8.07, "volume_Å3_per_atom": 27.42, "magnetic_order": "none", "formation_energy_with_spin_orbit_eV_per_atom": -0.706, "band_gap_with_spin_orbit_eV": 0.0, "states_at_fermi_level_with_spin_orbit_per_eV_per_atom": 0.87, "dimensions_of_bonding": 3, "is_polar": true, "nearest_neighbours_Å": {"Y–Au": 2.87, "La–Au": 3.03}, "neighbours": {"La": "5 Au (1 at 3.03, 2 at 3.21 and 2 at 3.77 Å), 6 Y at 3.51 to 3.90 Å and 2 La at 3.89 Å", "Y1": "4 Au (1 at 2.87, 1 at 2.91 and 2 at 3.07 Å), 6 Y (2 at 3.48, 2 at 3.62 and 2 at 3.63 Å) and 2 La at 3.51 and 3.90 Å", "Y2": "4 Au (1 at 2.89, 1 at 3.09 and 2 at 3.10 Å), 4 Y (1 at 3.53, 2 at 3.63 and 1 at 3.77 Å) and 4 La (2 at 3.55 and 2 at 3.63 Å)", "Y3": "5 Au (1 at 2.96, 2 at 3.22 and 2 at 3.64 Å) and 8 Y at 3.48 to 3.84 Å", "Au1": "8 Y (6 at 2.87 to 3.22 and 2 at 3.64 Å) and 1 La at 3.03 Å", "Au2": "5 Y at 2.89 to 3.09 Å and 4 La (2 at 3.21 and 2 at 3.77 Å)"}, "lowest_mixture_of_other_formulas": [{"formula": "Y2Au", "space_group": "Pnma", "share_of_atoms": 0.75, "formation_energy_eV_per_atom": -0.709, "structure_is_from": "the Materials Project"}, {"formula": "La2Au", "space_group": "Pnma", "share_of_atoms": 0.25, "formation_energy_eV_per_atom": -0.632, "structure_is_from": "the Materials Project"}], "energy_above_that_mixture_meV_per_atom": 19}, "notes_on_the_results": {"notes": ["The relaxed crystal is itself among the listed phases, one from Alexandria.", "No lower state came from starting with parallel or opposed spins."]}, "run_times": {"relaxation_and_ground_state": ["The learned potential PET-MAD, first guess at the structure, which DFT may not use (12 atoms): 12 s on 4 vCPUs (AMD EPYC).", "Our DFT code, r²SCAN single point, 8 runs (12 atoms): from 18 s (108 k-points, light settings) to 55 s (108 k-points, spin-polarised, light settings) on 4 vCPUs (AMD EPYC), summing to 6.0 min.", "Our DFT code, r²SCAN single point, 5 runs (12 atoms): from 18 s (280 k-points) to 32 s (108 k-points, spin-polarised, light settings) on 16 vCPUs (AMD EPYC), summing to 1.9 min.", "Our DFT code, r²SCAN relaxation (12 atoms, 120 k-points, 6 steps): 23 s on 16 vCPUs (AMD EPYC).", "Our DFT code, r²SCAN single point with band energies (12 atoms, 144 k-points, bands at 156 k-points): 24 s on 16 vCPUs (AMD EPYC).", "Our DFT code, r²SCAN single point with density of states (12 atoms, 64 k-points, 512-point k-mesh for the density of states): 20 s on 16 vCPUs (AMD EPYC).", "Our DFT code, r²SCAN+SOC single point with density of states (12 atoms, 64 k-points, 512-point k-mesh for the density of states): 92 s on 16 vCPUs (AMD EPYC).", "Together these used 98 vCPU-minutes."]}}